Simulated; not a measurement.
{"formula": "Al2GeSe", "space_group": "I-42d", "property": "phonon spectrum", "method": {"name": "harmonic phonons by finite displacements in r²SCAN", "program": "The DFT code for the forces and phonopy 4.13 for the interpolation, with our own scripts for the force constants and sums", "known_error": "In our tests of r²SCAN on insulators without moments, the highest optical frequency at Γ, without any longitudinal shift, was typically 1.3% from the measured one (91 crystals) and the entropy at 298 K 1.2% (62), with nine in ten within about 6 and 4%, but one soft polar mode was 30% too low."}, "notes": ["The force constants are from frozen waves at 4 distinct wavevectors, on a superlattice that is at least 11 Å across.", "The LO–TO splitting is from Born charges and ε∞ found by perturbation theory with r²SCAN.", "The optical frequencies at Γ are without the shift of the longitudinal modes.", "The sums over the modes are given whether or not the crystal survives to each temperature, and leave out anharmonicity and thermal expansion.", "An instability between the calculated wavevectors could be missed, as could a weak one to a uniform strain.", "The Debye temperature is that of a Debye spectrum with the same mean frequency, and can lie far from the usual one, which rests on the sound waves.", "The dispersion's lines are in the reciprocal axes of the conventional cell, and run from Γ up to the wave that doubles the primitive cell. A point with * is interpolated, which is least sure for the lowest branches, and can make a real mode imaginary. At ζ = 0 the longitudinal modes have their shift for that direction.", "Wavevectors q are in the reciprocal axes of the conventional cell.", "The remaining notes are on the crystal's structure and ground state.", "The gap in r²SCAN is typically 20 to 30% too narrow, by our tests."], "structure": {"cell": {"a": 5.723, "c": 11.576}, "sites": [["Al", "8d", 0.2317, 0.25, 0.125], ["Ge", "4a", 0, 0, 0], ["Se", "4b", 0, 0, 0.5]], "relaxed_in": "r²SCAN", "starting_structure": "a calculated one from the Alexandria database"}, "values": {"has_imaginary_modes": false, "highest_frequency_cm-1": 414, "optical_frequencies_at_gamma_cm-1": [94, 94, 119, 119, 128, 129, 171, 171, 180, 236, 236, 242, 306, 310, 311, 313, 313, 380, 380, 386, 395], "highest_longitudinal_frequency_at_gamma_cm-1": 414, "frequencies_at_zone_boundary_cm-1": {"q = (1/2, 1/2, 0)": [69, 69, 70, 70, 84, 84, 119, 119, 160, 160, 188, 188, 242, 242, 274, 274, 304, 304, 335, 335, 382, 382, 389, 389], "q = (1/2, 0, 1/2)": [73, 86, 93, 98, 101, 110, 128, 132, 140, 145, 164, 170, 235, 240, 247, 270, 308, 313, 328, 334, 375, 379, 386, 388], "q = (0, 0, 1)": [78, 78, 79, 79, 95, 95, 96, 96, 134, 134, 188, 188, 232, 232, 270, 270, 307, 307, 354, 354, 374, 374, 405, 405]}, "dispersion_cm-1": {"(ζ, 0, 0)": {"ζ = 0": [0, 0, 0, 94, 94, 119, 119, 128, 129, 171, 173, 180, 236, 243, 244, 306, 310, 311, 313, 329, 380, 386, 395, 395], "ζ = 1/4*": [42, 54, 69, 100, 103, 104, 112, 130, 130, 169, 170, 174, 234, 239, 244, 292, 311, 313, 320, 332, 371, 384, 391, 393], "ζ = 1/2*": [78, 85, 88, 89, 109, 116, 121, 130, 135, 156, 159, 169, 232, 239, 252, 272, 309, 319, 319, 337, 369, 381, 385, 391], "ζ = 3/4*": [80, 86, 90, 92, 97, 100, 102, 111, 138, 141, 175, 179, 230, 238, 266, 267, 308, 316, 340, 346, 374, 376, 394, 397], "ζ = 1": [78, 78, 79, 79, 95, 95, 96, 96, 134, 134, 188, 188, 232, 232, 270, 270, 307, 307, 354, 354, 374, 374, 405, 405]}, "(ζ, ζ, 0)": {"ζ = 0": [0, 0, 0, 94, 94, 119, 119, 128, 129, 171, 173, 180, 236, 243, 244, 306, 310, 311, 313, 329, 380, 386, 395, 395], "ζ = 1/8*": [26, 33, 56, 95, 105, 109, 110, 129, 130, 171, 174, 177, 238, 241, 241, 298, 310, 312, 318, 332, 374, 384, 393, 394], "ζ = 1/4*": [48, 68, 92, 93, 95, 104, 115, 116, 126, 169, 177, 178, 238, 242, 243, 291, 309, 312, 318, 338, 369, 385, 390, 392], "ζ = 3/8*": [64, 77, 79, 86, 88, 92, 100, 130, 140, 166, 185, 185, 239, 244, 256, 286, 305, 306, 325, 341, 374, 386, 387, 390], "ζ = 1/2": [69, 69, 70, 70, 84, 84, 119, 119, 160, 160, 188, 188, 242, 242, 274, 274, 304, 304, 335, 335, 382, 382, 389, 389]}, "(0, 0, ζ)": {"ζ = 0": [0, 0, 0, 94, 94, 119, 119, 129, 129, 171, 171, 180, 236, 236, 263, 306, 310, 311, 313, 313, 380, 380, 386, 414], "ζ = 1/4*": [20, 20, 38, 95, 95, 115, 115, 122, 125, 174, 174, 177, 236, 236, 261, 298, 312, 312, 319, 322, 379, 379, 387, 413], "ζ = 1/2*": [41, 41, 75, 95, 95, 106, 106, 108, 115, 169, 180, 180, 234, 234, 260, 289, 310, 310, 336, 337, 377, 377, 392, 412], "ζ = 3/4*": [61, 61, 90, 90, 97, 98, 98, 104, 107, 155, 185, 185, 232, 232, 263, 279, 308, 308, 349, 350, 375, 375, 398, 409], "ζ = 1": [78, 78, 79, 79, 95, 95, 96, 96, 134, 134, 188, 188, 232, 232, 270, 270, 307, 307, 354, 354, 374, 374, 405, 405]}}, "density_of_states": {"bin_width_cm-1": 25, "percent_of_modes": [0, 1, 5, 15, 11, 4, 10, 4, 0, 9, 5, 3, 10, 7, 2, 14, 1]}, "mean_frequency_cm-1": 218, "mean_frequency_by_element_cm-1": {"Al": 275, "Ge": 175, "Se": 145}, "debye_temperature_of_the_mean_frequency_K": 418, "widest_gap_cm-1": 42, "branch_groups": [{"branches": 12, "range_cm-1": [0, 188], "kinetic_energy_percent": {"Se": 42, "Ge": 37, "Al": 21}}, {"branches": 8, "range_cm-1": [230, 354], "kinetic_energy_percent": {"Al": 78, "Se": 12, "Ge": 10}}, {"branches": 4, "range_cm-1": [368, 414], "kinetic_energy_percent": {"Al": 81, "Ge": 19}}], "zero_point_energy_meV_per_atom": 40.5, "vibrational_free_energy_meV_per_atom": {"50 K": 40, "100 K": 37, "200 K": 21, "298 K": -4, "600 K": -124, "1000 K": -340}, "vibrational_entropy_J_per_K_mol_atoms": {"50 K": 2.8, "100 K": 9.2, "200 K": 20.6, "298 K": 29.1, "600 K": 45.5, "1000 K": 58.0}, "isochoric_heat_capacity_J_per_K_mol_atoms": {"50 K": 5.9, "100 K": 12.8, "200 K": 19.9, "298 K": 22.4, "600 K": 24.2, "1000 K": 24.7}, "isochoric_specific_heat_at_298_K_J_per_g_K": 0.435, "mean_on_site_force_constant_N_per_m": {"Al": 137, "Ge": 182, "Se": 116}, "rms_displacement_along_one_axis_at_298_K_Å": {"Al": 0.102, "Ge": 0.096, "Se": 0.091}, "rms_displacement_along_one_axis_at_0_K_Å": {"Al": 0.055, "Ge": 0.043, "Se": 0.042}, "rms_displacement_by_axis_at_298_K_Å": {"Al": {"c": 0.102, "perpendicular to c": 0.102}, "Ge": {"c": 0.095, "perpendicular to c": 0.097}, "Se": {"c": 0.092, "perpendicular to c": 0.091}}}, "ground_state": {"method": "r²SCAN", "program": "dft", "energy_above_hull_meV_per_atom": 13, "magnetic_order": "none"}, "notes_on_the_results": {"notes": ["The zone's boundary is listed only where a wave doubles the cell. The softest mode there has 38% of its kinetic energy on Se, 36% on Ge and 26% on Al, and moves the atoms mostly perpendicular to c."]}, "run_times": {"this_property": ["r²SCAN single point, 9 runs (8 atoms, 128 k-points): 11 to 18 s each on 4 vCPUs (AMD EPYC), summing to 2.1 min.", "r²SCAN single point, 22 runs (16 atoms, 64 k-points): 10 to 26 s each on 16 vCPUs, summing to 4.9 min.", "r²SCAN DFPT permittivity and Born charges with their ground state (8 atoms, 75 k-points, further k-points of its own for the field's response): 28 s on 4 vCPUs (AMD EPYC).", "phonopy, phonon spectrum and thermal properties from given force constants (8 atoms): 2 s on 4 vCPUs (AMD EPYC).", "phonopy, phonon density of states from given force constants (8 atoms): 2 s on 4 vCPUs (Intel Xeon).", "phonopy, phonon dispersion from given force constants (8 atoms): 1 s on 4 vCPUs (Intel Xeon).", "Together these used 89 vCPU-minutes."]}}